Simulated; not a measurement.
{"formula": "BaZrO3", "space_group": "Pm-3m", "property": "an insulator's quasiparticle gap, as photoemission measures it", "method": {"name": "G₀W₀, starting from the crystal as relaxed in r²SCAN", "program": "dft", "settings": {"start": "PBE"}, "as_run": ["G₀W₀ from PBE, by the DFT code, on the structure that r²SCAN relaxed in the DFT code, with the screening's full dependence on frequency and without spin–orbit coupling or phonons."], "by_quantity": ["band gap, least direct gap: G₀W₀ from PBE"], "in_general": "One step of many-body perturbation theory corrects a starting functional's band edges for screened exchange and correlation. Excitons, phonons and spin–orbit coupling, which usually lower absorption edges, are left out. Started from r²SCAN it averaged 0.1 eV above 24 simple solids' measured gaps, and started from HSE06 0.3, scattering by 0.2. From r²SCAN, shallow filled d levels left gaps too narrow, by 1.4 eV in CuCl and 0.5 in ZnO, probably partly because our basis is incomplete. The DFT code calculates the quasiparticle levels. Our own scripts extrapolate them in plane waves and k-points, interpolate the corrections onto the crystal's denser bands, and for heavy atoms may estimate spin–orbit coupling from its effect in r²SCAN.", "caveats": ["One step of GW depends on its start. From PBE it usually leaves gaps too narrow, most with shallow filled d levels, or where it more than doubles PBE's gap."]}, "notes": ["G₀W₀ from PBE, by the DFT code, on the structure that r²SCAN relaxed in the DFT code, with the screening's full dependence on frequency and without spin–orbit coupling or phonons."], "values": {"band_gap_by_G₀W₀_from_PBE_in_eV": 4.99, "least_direct_gap_by_G₀W₀_from_PBE_in_eV": 5.3, "excess_of_the_least_direct_gap_over_the_band_gap_by_G₀W₀_from_PBE_in_eV": 0.31}, "structure": {"cell": {"a": 4.205}, "sites": [["Ba", "1a", 0, 0, 0], ["Zr", "1b", 0.5, 0.5, 0.5], ["O", "3c", 0, 0.5, 0.5]], "relaxed_in": "r²SCAN", "starting_structure": "a measured one from the Crystallography Open Database"}, "notes_on_the_results": {"notes": ["Band gap by G₀W₀: 4.99 eV, indirect, from R to Γ. The least direct gap is 5.30 eV, at Γ.", "In PBE, G₀W₀'s two edge states lie 3.22 eV apart. With bare exact exchange in place of PBE's exchange and correlation they would lie 13.9 eV apart, so screening takes back 8.9 eV. The quasiparticles' weights Z are 0.75 at the top and 0.81 at the bottom.", "Convergence: 128 k-points, with the screening and the empty bands cut off at 100 eV, give an unconverged 4.58 eV. Extrapolating the mesh, from 32 and 128 points, changes that by +0.01 eV. Extrapolating the basis, by runs with harder PAW files and cutoffs of up to 400 eV on a coarser mesh, and by a remainder that is fitted to higher cutoffs in small cells, changes it by +0.40 eV. The numerical error is about ±0.07 eV, mostly from the basis.", "Spin–orbit coupling narrows r²SCAN's gap by 0.03 eV."], "on_the_method": {"caveats": ["The numerical error is about ±0.07 eV, mostly from the basis."], "uncertainty_of_the_calculation": {"band gap": "0.07 eV"}}}, "run_times": {"this_calculation": ["G₀W₀@PBE quasiparticle energies with their ground state, 6 runs (5 atoms): from 12 s (2×2×2 k-mesh, 189 bands, 100 eV screening cutoff) to 11 min (2×2×2 k-mesh, 1,371 bands, 400 eV screening cutoff) on 4 vCPUs (AMD EPYC), summing to 18 min.", "r²SCAN single point with band energies (5 atoms, 128 k-points, bands at 10 k-points): 1 s on 4 vCPUs (Intel Xeon).", "r²SCAN+SOC single point with band energies (5 atoms, 128 k-points, with a search for the band edges over many further k-points): 15 s on 16 vCPUs (Intel Xeon).", "Together these used 76 vCPU-minutes."]}}